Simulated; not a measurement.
{"formula": "MgTe", "space_group": "I4/m", "property": "orbital make-up of the electronic states", "method": {"name": "r²SCAN+rVV10, with Löwdin's projections of the states", "program": "our DFT code", "known_error": "In our tests on 61 crystals, our DFT code and VASP agreed within 0.05 eV on a centre and 1 point on a share nine times in ten, but another choice of orbitals often changes a share by 10 to 60% of itself, and typically moves a centre by 0.1 eV, or by 0.3 for an early metal's d and 0.7 for a metal's p."}, "notes": ["Our DFT code projects the states on free atoms' orbitals, made orthogonal by Löwdin's method, and our own script averages over energy, so counts and shares are approximate.", "A shell's centre is the mean energy of the middle 80% of its filled states, over all its element's atoms, and its marks are the means around their 10% and 90% points. Its count includes its share of the bonds, so a formally empty shell has one too.", "Energies are from the valence-band top, and states are counted down to −17 eV. A shell may have gaps between its marks, so its centre is a mean and needn't be a level. Weight in a distant band can pull a mark far out, and the centre too.", "The shares of the highest filled and the lowest empty state are means over any states that are degenerate with them. Those within 0.3 eV can differ, since a flatter band nearby can outweigh that state.", "These states are calculated without spin–orbit coupling, which would split Te 5p.", "The remaining notes are on the crystal's structure and ground state.", "The gap in r²SCAN+rVV10 is typically 20 to 30% too narrow, by our tests.", "With spin–orbit coupling a gap in r²SCAN+rVV10 is usually too narrow, so it needn't be nearer the real one than the gap without."], "caution": "Some of these results are doubtful; see the notes after them.", "values": {"filled_shells": {"Te 5s": {"electrons_per_atom": 1.9, "centre_eV": -9.94, "lower_mark_eV": -10.3, "upper_mark_eV": -9.3}, "Te 5p": {"electrons_per_atom": 5.4, "centre_eV": -1.4, "lower_mark_eV": -3.1, "upper_mark_eV": -0.4}}, "shares_within_0.3_eV_of_the_valence_band_top_percent": {"Te 5p": 97, "the rest": 2}, "shares_within_0.3_eV_of_the_conduction_band_bottom_percent": {"Te 5s": 19, "Te 5p": 7, "the rest": 74}, "shares_of_the_highest_filled_state_percent": {"Te 5p": 99, "the rest": 1}, "shares_of_the_lowest_empty_state_percent": {"Te 5s": 27, "Te 5p": 2, "the rest": 71}}, "structure": {"cell": {"a": 11.714, "c": 4.55}, "sites": [["Mg", "8h", 0.1337, 0.2948, 0], ["Te", "8h", 0.1007, 0.7234, 0]], "relaxed_in": "r²SCAN+rVV10", "starting_structure": "a calculated one from the Alexandria database"}, "ground_state": {"method": "r²SCAN+rVV10", "program": "our DFT code", "energy_above_hull_meV_per_atom": 111, "magnetic_order": "none"}, "notes_on_the_results": {"notes": ["The rest of the states lies in shells that aren't named, such as most elements' outer s, or in no orbital, as between the atoms. At the conduction-band bottom it is so large that the named shells are a poor description. Most metals' empty p shells aren't projected on, so their neighbours' counts and shares take in part of that weight.", "The remaining notes are on the crystal's structure and ground state.", "The crystal lies 111 meV per atom above another structure of this formula, a measured one (COD 1538744) in space group P6_3mc."]}, "run_times": {"this_property": ["Our DFT code, r²SCAN+rVV10 single point with density of states (8 atoms, 6×6×6 k-mesh, 13×13×13 k-mesh for the density of states): 27 s on 16 vCPUs (AMD EPYC)."]}}